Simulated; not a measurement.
{"material": "A free film of antipolar orthorhombic (Pbca) Hf0.5Zr0.5O2 with (211) faces, 5 layers of cations thick, at -1.5% biaxial strain, bare", "series": ["A free film of antipolar orthorhombic (Pbca) Hf0.5Zr0.5O2 with (211) faces, 5 layers of cations thick, bare. What changes is the strain.", "A free film of Hf0.5Zr0.5O2 with faces that come from the fluorite cube's {111}, 5 layers of cations thick, at -1.5% biaxial strain, bare. What changes is the phase and its face.", "A free film of a compound in the phase antipolar orthorhombic (Pbca) with (211) faces, 5 layers of cations thick, at -1.5% biaxial strain, bare. What changes is the compound."], "method": "Plane-wave PAW DFT in VASP 6.6.1, with static nuclei and a 600 eV cutoff, on a neutral periodic film of Zr20Hf20O80 with 14 Å of vacuum and a dipole correction. It was cut from the crystal's r²SCAN+rVV10 structure (indexed on a cell of 10.023, 5.238 and 5.063 Å at 90.0°, 90.0° and 90.0°), with a face of 7.176 × 12.205 Å at 88.9°. Hf and Zr fill alternate planes, which cross the film. Energies are on a 1×1 k-mesh that is shifted off Γ. Levels are on a 2×2 one with Γ, which can miss a band's edge, and so are HSE06's energies, as differences from r²SCAN+rVV10's. One-shot HSE06 is HSE06's energy and levels on r²SCAN+rVV10's orbitals, without self-consistency. There is no vibrational energy, substrate or electrode. The learned potential PET-MAD, with an electrostatic term of ours, relaxed 804 arrangements of a face on 1 cut between the layers of cations, with the inside held, and then 26 whole films. It also relaxed 8 starts made from the forms that like films take at another thickness or strain, in a smaller cell or in a like compound, or from its own with Hf and Zr exchanged. With steps from PET-MAD, r²SCAN+rVV10 relaxed 2 structures, and this is the lowest that keeps the phase. The others ended +0.31 eV from it. No larger cell was searched, and no other phase unless this film or a like one fell into it. Every atom was free, with no symmetry. The other functionals' values are single points on that structure and on its crystal's. By our own marks, a film keeps its phase if at most a twentieth of its middle layers' bonds break, as few are new, and as vectors they lie within 0.35 Å of the crystal's on average. A bond that moves by over 1.2 Å counts as broken.", "known_errors": ["r²SCAN+rVV10's bare surface energies, as means over Wulff shapes, against 17 measured on oxides, nearly all by calorimetry on powders: 28% off on average (our mark is 25%), and 7 are too large in size; the changes between them are 79% off (mark 50%), and 37 of 49 go the right way. This missed our marks. The measurements disagree too: monoclinic ZrO2 has 3.45 J/m² by its heat of solution (Radha et al., 2009), and 1.93 by that of adsorbing water (Drazin and Castro, 2015).", "r²SCAN+rVV10's shifts of the outer atoms, against 18 from diffraction on TiO2, Al2O3, MgO and ZnO: 64% off on average (our mark is 40%), and 12 are too large in size; 16 of 18 have the right sign. This missed our marks.", "The crystals' ionisation energies in HSE06, one-shot or self-consistent, against 9 from photoemission on oxides and GaN: 7% off on average (our mark is 10%), and 3 are too large in size; the changes between them are 71% off (mark 50%), and 24 of 27 go the right way. This missed our marks.", "A search with twice the effort, from another seed, found a lower form, by over 0.02 J/m², in 0 of 40 bare films that keep their phase. The largest gain was 0.00 J/m², or 0% of their mean surface energy.", "The records give the forms so found, but a film with no such start may have missed as much.", "In PBEsol, Quantum ESPRESSO's energies for each area differ from VASP's by 1.1% on average, in 82 of our bare films.", "On average over the 306 of our bare Hf0.5Zr0.5O2 films that had both, one-shot HSE06 differs from self-consistent HSE06 by 0.2% in the energy for each area, +0.05 eV (+0.6%) in the ionisation energy and +0.13 eV (+2.4%) in the gap."], "thickness_at_the_crystal's_density_nm": 1.49, "r²SCAN+rVV10_phase": "Of the 106 bonds that its middle has as cut, it has broken 0, and it has made 0 new. As vectors they lie 0.03 Å from the crystal's. The coordination there is 6.8. So it keeps its phase.", "energies": {"about": "The film's energy over that of its crystal under the same strain, for the area of its two faces, so it's their mean.", "surface_energy_J_per_m2": {"r²SCAN+rVV10": 1.484, "r²SCAN": 1.224, "PBEsol": 1.165, "LDA": 1.421, "one-shot HSE06": 1.104, "spread_as_percent_of_the_main_value": 26}, "the_compound's_usual_phase": "monoclinic (P2₁/c)", "the_film's_energy_over_that_phase's_crystal_meV_per_cation": {"r²SCAN+rVV10": 447.9, "r²SCAN": 402.1, "PBEsol": 376.0, "LDA": 413.2, "one-shot HSE06": 376.9}, "its_own_crystal's_part_of_that_meV_per_cation": {"r²SCAN+rVV10": 42.4, "r²SCAN": 67.6, "PBEsol": 57.6, "LDA": 24.9, "one-shot HSE06": 75.3}}, "r²SCAN+rVV10_stress": {"about": "The film's stress beyond its crystal's, as the mean of its two faces. It's positive where a face would shrink, and x is along the cell's first axis.", "surface_stress_N_per_m": {"xx": 4.23, "yy": 4.19, "xy": 0.26}, "the_crystal's_own_GPa": {"xx": -6.75, "yy": -6.89, "xy": -0.62}}, "levels_eV": {"the_top's_vacuum_over_the_bottom's": {"r²SCAN+rVV10": -0.06, "r²SCAN": -0.06, "PBEsol": -0.05, "LDA": -0.05}, "about_the_edges": "Against the vacuum beside each face. The film's own edges are its last filled and first empty levels, wherever in the film they lie. The crystal's edges are those of the bulk, placed by the mean potential at the middle layers' cations, so they leave out surface states and confinement.", "the_film's_own_edges": {"r²SCAN+rVV10": {"top": {"ionisation_energy": 7.12, "electron_affinity": 3.03}, "bottom": {"ionisation_energy": 7.18, "electron_affinity": 3.1}, "gap": 4.09}, "one-shot HSE06": {"top": {"ionisation_energy": 7.87, "electron_affinity": 2.58}, "bottom": {"ionisation_energy": 7.93, "electron_affinity": 2.64}, "gap": 5.29}}, "the_crystal's_edges": {"r²SCAN+rVV10": {"top": {"ionisation_energy": 7.59, "electron_affinity": 3.06}, "bottom": {"ionisation_energy": 7.65, "electron_affinity": 3.12}, "gap": 4.53}, "one-shot HSE06": {"top": {"ionisation_energy": 8.35, "electron_affinity": 2.59}, "bottom": {"ionisation_energy": 8.41, "electron_affinity": 2.65}, "gap": 5.75}}}, "r²SCAN+rVV10_structure": {"about": "Coordinations are Hoppe's effective ones, with their weighted bond lengths. An anion's charge is Bader's, with its hydrogens'. A face's anions are those down to 1.2 Å under its outer layer of cations.", "space_group_within_0.05_A": "P1", "its_cut_leaves_two_like_faces": true, "the_crystal": {"coordination": 6.8, "bond_A": 2.13, "bader_charge_e": 2.67, "anions": ["8 O on 3 cations at 2.10 Å, -1.33 e", "8 O on 4 cations at 2.17 Å, -1.34 e"]}, "layers_of_cations_from_the_top": {"coordination": [5.8, 6.8, 6.8, 6.8, 5.8], "bond_A": [2.108, 2.129, 2.129, 2.128, 2.109], "bader_charge_e": [2.64, 2.67, 2.67, 2.67, 2.64]}, "spacings_between_them_A": [2.997, 2.988, 2.987, 2.995], "their_changes_from_the_crystal's_percent": [0.5, 0.2, 0.2, 0.4], "each_face's_anions_and_any_foreign_ones_inside": {"top": ["3 O on 2 cations at 1.99 Å, -1.26 e", "8 O on 3 cations at 2.14 Å, -1.33 e", "4 O on 4 cations at 2.17 Å, -1.34 e"], "bottom": ["3 O on 2 cations at 1.99 Å, -1.25 e", "8 O on 3 cations at 2.14 Å, -1.34 e", "4 O on 4 cations at 2.17 Å, -1.34 e"]}, "cell_A": [[7.176, 0.0, 0.0], [0.244, 12.203, 0.0], [0.0, 0.0, 28.3]], "fractional_positions": {"O": "0.4903 0.0898 0.7535; 0.8759 0.9877 0.7472; 0.5931 0.4992 0.7451; 0.7469 0.2712 0.7443; 0.2123 0.7508 0.7402; 0.2407 0.2892 0.7382; 0.7270 0.7699 0.7363; 0.9905 0.5090 0.7228; 0.2380 0.9518 0.7194; 0.9886 0.1678 0.6918; 0.4789 0.6727 0.6884; 0.9738 0.6964 0.6784; 0.4767 0.2065 0.6777; 0.6131 0.9553 0.6771; 0.3444 0.4591 0.6754; 0.7329 0.3752 0.6672; 0.9815 0.9121 0.6500; 0.3515 0.8226 0.6411; 0.0917 0.3269 0.6409; 0.2392 0.0866 0.6391; 0.7164 0.5824 0.6368; 0.7365 0.1156 0.6314; 0.2194 0.6131 0.6259; 0.7195 0.7809 0.6130; 0.4729 0.3331 0.5960; 0.9778 0.5021 0.5847; 0.4718 0.9947 0.5834; 0.4764 0.5313 0.5752; 0.9661 0.0276 0.5750; 0.8476 0.2854 0.5706; 0.0948 0.7906 0.5692; 0.2194 0.1920 0.5626; 0.4633 0.7486 0.5444; 0.8324 0.6492 0.5350; 0.5967 0.1489 0.5349; 0.7263 0.9129 0.5336; 0.2088 0.4108 0.5309; 0.2235 0.9453 0.5233; 0.7126 0.4396 0.5204; 0.2094 0.6096 0.5087; 0.9645 0.1587 0.4911; 0.4680 0.3279 0.4802; 0.9588 0.8213 0.4770; 0.9689 0.3572 0.4707; 0.4527 0.8551 0.4675; 0.3435 0.1145 0.4652; 0.5784 0.6190 0.4639; 0.7110 0.0159 0.4566; 0.9541 0.5734 0.4384; 0.3271 0.4785 0.4298; 0.0813 0.9770 0.4296; 0.7010 0.2368 0.4265; 0.2130 0.7408 0.4259; 0.7104 0.7721 0.4169; 0.2028 0.2656 0.4159; 0.7000 0.4354 0.4042; 0.4556 0.9870 0.3867; 0.9620 0.1543 0.3750; 0.4461 0.6507 0.3692; 0.4614 0.1852 0.3650; 0.9395 0.6819 0.3617; 0.8237 0.9416 0.3594; 0.0827 0.4409 0.3586; 0.1931 0.8519 0.3501; 0.4396 0.3895 0.3337; 0.8308 0.3057 0.3250; 0.7018 0.5613 0.3232; 0.2051 0.0711 0.3227; 0.5638 0.8104 0.3214; 0.7024 0.0964 0.3127; 0.1950 0.5983 0.3093; 0.9340 0.8171 0.2792; 0.1816 0.2599 0.2782; 0.4593 0.9969 0.2645; 0.9432 0.4759 0.2624; 0.9629 0.0180 0.2612; 0.4303 0.4968 0.2569; 0.5822 0.2692 0.2542; 0.2988 0.7744 0.2537; 0.6862 0.6701 0.2465", "Hf": "0.5103 0.3569 0.7172; 0.9904 0.8571 0.7171; 0.2712 0.1223 0.7126; 0.7371 0.6120 0.7103; 0.9947 0.1797 0.6140; 0.4890 0.6833 0.6104; 0.7424 0.9465 0.6092; 0.2437 0.4421 0.6061; 0.4877 0.0066 0.5067; 0.9779 0.5105 0.5051; 0.7355 0.2705 0.5017; 0.2305 0.7732 0.5008; 0.4676 0.3374 0.4015; 0.9739 0.8343 0.4003; 0.2286 0.0960 0.3976; 0.7157 0.6002 0.3955; 0.9725 0.1581 0.3010; 0.7228 0.9298 0.2917; 0.2056 0.4299 0.2903; 0.4596 0.6652 0.2871", "Zr": "0.7196 0.0991 0.7151; 0.9742 0.3369 0.7112; 0.4577 0.8406 0.7098; 0.2080 0.6090 0.7008; 0.4659 0.1680 0.6049; 0.9512 0.6729 0.6027; 0.2073 0.9325 0.6002; 0.7114 0.4297 0.5994; 0.9499 0.9950 0.4996; 0.4439 0.4983 0.4987; 0.2015 0.2566 0.4959; 0.6929 0.7603 0.4939; 0.9345 0.3269 0.3944; 0.4383 0.8216 0.3910; 0.6899 0.0843 0.3910; 0.1853 0.5875 0.3866; 0.4428 0.1565 0.2901; 0.9072 0.6466 0.2865; 0.1899 0.9074 0.2826; 0.6708 0.4113 0.2820"}}, "run_times": ["a crystal's r²SCAN+rVV10 relaxation in VASP, with steps from PET-MAD, 3 runs (12 to 24 atoms): 255 to 1,117 s each on 16 vCPUs (AMD EPYC).", "a search of the faces with the learned potential PET-MAD, 2 runs (120 atoms): 748 to 1,341 s each on 16 vCPUs (AMD EPYC, Intel Xeon).", "a film's r²SCAN+rVV10 relaxation in VASP, with steps from PET-MAD, 2 runs (120 atoms): 1,018 to 1,723 s each on 32 vCPUs (AMD EPYC).", "relaxations with the learned potential PET-MAD, 2 runs (120 atoms): 96 to 166 s each on 8 vCPUs (Intel Xeon).", "a film's single points in VASP, in r²SCAN+rVV10, r²SCAN, PBEsol and the LDA, with Bader's charges by critic2 (120 atoms): 2,738 s on 32 vCPUs (AMD EPYC).", "a film's one-shot HSE06 single point in VASP, after one in r²SCAN+rVV10 (120 atoms): 6,073 s on 32 vCPUs (Intel Xeon).", "a crystal's single points in VASP, in r²SCAN+rVV10, r²SCAN, PBEsol and the LDA, with Bader's charges by critic2, 2 runs (24 atoms): 339 to 374 s each on 8 vCPUs (AMD EPYC, Intel Xeon).", "a crystal's one-shot HSE06 single point in VASP, after one in r²SCAN+rVV10, 3 runs (24 atoms): 281 to 952 s each on 16 vCPUs (AMD EPYC, Intel Xeon).", "a crystal's single points in VASP, in r²SCAN+rVV10, r²SCAN, PBEsol and the LDA, with Bader's charges by critic2, 2 runs (12 to 24 atoms): 322 to 505 s each on 16 vCPUs (AMD EPYC).", "a crystal's one-shot HSE06 single point in VASP, after one in r²SCAN+rVV10 (12 atoms): 210 s on 8 vCPUs (AMD EPYC)."]}